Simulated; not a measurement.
{"formula": "Y2TiFeSi2", "space_group": "P-4m2", "property": "relaxed structure and formation energy", "method": {"name": "r²SCAN", "program": "dft", "known_error": "On magnetic metals in our tests, it missed measured formation enthalpies by 0.08 eV per atom and volumes by 2% on average. Its competing phases and elements may have used any of our builds. Put on one zero, their energies agreed within 0.13 meV per atom in nine of ten, but about one magnetic run in fifty ended in another state."}, "notes": ["A learned potential took the relaxation's first steps, and DFT finished it. No distortion of lower symmetry was looked for, except any that an order of spins or orbitals brings, so the crystal may be unstable against one.", "The hull is built from a list of measured and predicted phases of these elements, in the same method. Most of those were relaxed by a learned potential and then loosely by DFT, which in a few left the potential's cell as it was.", "In our tests the cohesive energies of 22 transition metals missed by 0.4 eV per atom on average, and a compound carries its elements' errors in proportion.", "The states at the Fermi level are averaged over about 0.1 eV.", "Our list of phases has no other structure of this formula, so none was compared.", "r²SCAN puts the magnetic metals Cr, Fe and Co too low in energy beside many of their compounds, so one that has been made can seem unstable, most of all where that element is among its competing phases. In our tests, the formation energies of CoSb, Co₂P, Zr₂Co, HfCo₂, FeGe, FeSi and Cr₃Si lay about 0.1 to 0.2 eV per atom above measured ones, but those of Pt's alloys with Cr or Fe (CrPt₃, FePt, FePt₃ and Fe₃Pt) lay about as far below.", "r²SCAN can give a metal moments that are too large, or that the real one lacks, and can choose the wrong order."], "caution": "Some of these results are doubtful; see the notes after them.", "structure": {"cell": {"a": 3.955, "c": 7.446}, "sites": [["Y", "2g", 0, 0.5, 0.3453], ["Ti", "1a", 0, 0, 0], ["Fe", "1b", 0.5, 0.5, 0], ["Si", "2g", 0, 0.5, 0.7766]], "relaxed_in": "r²SCAN", "before_relaxation": {"source": "a calculated one from the Open Quantum Materials Database", "space_group": "P-4m2", "cell": {"a": 3.945, "c": 7.355}, "sites": [["Y", "2g", 0, 0.5, 0.3429], ["Ti", "1a", 0, 0, 0], ["Fe", "1b", 0.5, 0.5, 0], ["Si", "2g", 0, 0.5, 0.7779]]}}, "values": {"formation_energy_eV_per_atom": -0.657, "energy_above_hull_meV_per_atom": 55, "cohesive_energy_eV_per_atom": 5.14, "band_gap_eV": 0.0, "states_at_fermi_level_per_eV_per_atom": 0.61, "unenhanced_sommerfeld_coefficient_mJ_per_K2_per_mol_of_atoms": 1.44, "density_g_per_cm3": 4.81, "volume_Å3_per_atom": 19.42, "magnetic_order": "ferrimagnetic", "kind_of_order_is_decided_in_this_method": false, "dimensions_of_bonding": 3, "is_polar": false, "nearest_neighbours_Å": {"Fe–Si": 2.58, "Ti–Si": 2.58, "Y–Si": 2.94}, "neighbours": {"Y": "5 Si (4 at 2.94 and 1 at 3.21 Å), 2 Ti at 3.24 Å, 2 Fe at 3.24 Å and 4 Y at 3.62 Å", "Ti": "4 Si at 2.58 Å, 4 Fe at 2.80 Å and 4 Y at 3.24 Å", "Fe": "4 Si at 2.58 Å, 4 Ti at 2.80 Å and 4 Y at 3.24 Å", "Si": "2 Ti at 2.58 Å, 2 Fe at 2.58 Å and 5 Y (4 at 2.94 and 1 at 3.21 Å)"}, "shortest_distances_of_other_pairs_Å": {"Ti–Ti": 3.96, "Fe–Fe": 3.96, "Si–Si": 3.96}, "lowest_mixture_of_other_formulas": [{"formula": "Y5Si3", "space_group": "P6_3/mcm", "share_of_atoms": 0.356, "formation_energy_eV_per_atom": -0.784, "structure_is_from": "the Materials Project"}, {"formula": "Ti2Fe3Si", "space_group": "P6_3/mmc", "share_of_atoms": 0.333, "formation_energy_eV_per_atom": -0.485, "structure_is_by_analogy": true}, {"formula": "YSi", "space_group": "Cmcm", "share_of_atoms": 0.222, "formation_energy_eV_per_atom": -0.9, "structure_is_from": "the Materials Project"}, {"formula": "Ti5Si3", "space_group": "P6_3/mcm", "share_of_atoms": 0.089, "formation_energy_eV_per_atom": -0.802, "structure_is_from": "the Materials Project"}], "energy_above_that_mixture_meV_per_atom": 55}, "notes_on_the_results": {"notes": ["The formation energy is relative to hcp Y (ferromagnetic in r²SCAN, unlike the real metal; the moments lower that metal by about 40 meV per Y atom), ω-Ti (lower in r²SCAN than its usual form), ferromagnetic bcc Fe and diamond Si.", "The magnetic order is undecided, since the lowest states are too close to rank with confidence.", "A distortion to a lower symmetry shifts atoms by up to 0.02 Å, which is averaged out in the structure that is given."]}, "run_times": {"relaxation_and_ground_state": ["The learned potential PET-OMat, first guess at the structure, which DFT may not use (6 atoms): 8 s on 4 vCPUs (AMD EPYC).", "r²SCAN single point, 2 runs (6 atoms, spin-polarised): 17 s (72 k-points) and 36 s (384 k-points, light settings) on 4 vCPUs (AMD EPYC).", "r²SCAN relaxation, 6 runs (spin-polarised): from 13 s (6 atoms, 384 k-points, 6 steps) to 66 s (24 atoms, 196 k-points, 6 steps) on 16 vCPUs (AMD EPYC), summing to 4.2 min.", "r²SCAN single point, 10 runs: from 9 s (6 atoms, 384 k-points, light settings) to 43 s (12 atoms, 200 k-points, spin-polarised, light settings) on 4 vCPUs (AMD EPYC), summing to 4.0 min.", "r²SCAN single point, 7 runs (spin-polarised): from 17 s (12 atoms, 192 k-points, light settings) to 34 s (24 atoms, 196 k-points) on 16 vCPUs (AMD EPYC), summing to 2.7 min.", "r²SCAN single point with band energies (12 atoms, 392 k-points, bands at 111 k-points, spin-polarised): 42 s on 16 vCPUs (AMD EPYC).", "Together these used 2.4 vCPU-hours."]}}